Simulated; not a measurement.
{"formula": "EuBe3O4", "space_group": "P-62c", "property": "orbital make-up of the electronic states", "method": {"name": "r²SCAN, with Löwdin's projections of the states", "program": "our DFT code", "known_error": "In our tests on 61 crystals, our DFT code and VASP agreed within 0.05 eV on a centre and 1 point on a share nine times in ten, but another choice of orbitals often changes a share by 10 to 60% of itself, and typically moves a centre by 0.1 eV, or by 0.3 for an early metal's d and 0.7 for a metal's p."}, "notes": ["Our DFT code projects the states on free atoms' orbitals, made orthogonal by Löwdin's method, and our own script averages over energy, so counts and shares are approximate.", "A shell's centre is the mean energy of the middle 80% of its filled states, over all its element's atoms, and its marks are the means around their 10% and 90% points. Its count includes its share of the bonds, so a formally empty shell has one too.", "What a shell has below the lowest energy that is counted, as in the 2s bands of N, O and F, is left out, so its count can be short.", "Energies are from the valence-band top, and states are counted down to −12 eV. A shell may have gaps between its marks, so its centre is a mean and needn't be a level. Weight in a distant band can pull a mark far out, and the centre too.", "The shares of the highest filled and the lowest empty state are means over any states that are degenerate with them. Those within 0.3 eV can differ, since a flatter band nearby can outweigh that state.", "The d shell of Eu is wide enough to take in part of the neighbours' states, so its weight in the filled states can be too high.", "These states are calculated without spin–orbit coupling, which would split Eu 4f.", "The remaining notes are on the crystal's structure and ground state.", "r²SCAN can make the volume of a compound of divalent Eu 5% too small.", "r²SCAN puts europium's filled 4f states too high, so the real gap may be much wider than r²SCAN's.", "r²SCAN can choose the wrong magnetic order, or give one to a crystal that really has none."], "caution": "Some of these results are doubtful; see the notes after them.", "structure": {"cell": {"a": 4.574, "c": 8.908}, "sites": [["Eu", "2c", "1/3", "2/3", 0.25], ["Be", "2a", 0, 0, 0], ["Be", "4f", "1/3", "2/3", 0.571], ["O", "2d", "2/3", "1/3", 0.25], ["O", "6g", 0.3355, 0, 0]], "relaxed_in": "r²SCAN", "starting_structure": "a calculated one, made by putting other elements into a structure from the Materials Project or the Crystallography Open Database and relaxing it with the learned potential PET-OMat"}, "values": {"filled_shells": {"Eu 5d": {"electrons_per_atom": 0.8, "centre_eV": -6.01, "lower_mark_eV": -8.7, "upper_mark_eV": -3.1}, "Eu 4f": {"electrons_per_atom": 6.9, "centre_eV": -0.12, "lower_mark_eV": -0.2, "upper_mark_eV": 0.0}, "O 2p": {"electrons_per_atom": 5.0, "centre_eV": -6.22, "lower_mark_eV": -8.7, "upper_mark_eV": -4.4}}, "shares_within_0.3_eV_of_the_valence_band_top_percent": {"Eu 4f": 98, "Eu 5d": 1, "O 2p": 1, "the rest": 1}, "shares_within_0.3_eV_of_the_conduction_band_bottom_percent": {"Eu 5d": 16, "Eu 4f": 15, "O 2p": 5, "the rest": 64}, "shares_of_the_highest_filled_state_percent": {"Eu 4f": 97, "O 2p": 2, "Eu 5d": 1}, "shares_of_the_lowest_empty_state_percent": {"Eu 4f": 24, "Eu 5d": 13, "O 2p": 2, "the rest": 61}, "other_spins_edge_below_the_valence_band_top_eV": 3.93, "other_spins_edge_above_the_conduction_band_bottom_eV": 0.17, "top_and_bottom_have_opposite_spins": false}, "ground_state": {"method": "r²SCAN", "program": "our DFT code", "energy_above_hull_meV_per_atom": 25, "magnetic_order": "ferromagnetic", "kind_of_order_is_decided_in_this_method": false}, "notes_on_the_results": {"notes": ["The rest of the states lies in shells that aren't named, such as most elements' outer s, or in no orbital, as between the atoms. At the conduction-band bottom it is so large that the named shells are a poor description. Most metals' empty p shells aren't projected on, so their neighbours' counts and shares take in part of that weight.", "The remaining notes are on the crystal's structure and ground state.", "The magnetic order is undecided, since the lowest states are too close to rank with confidence.", "The gap depends on the order: in r²SCAN and on the same k-points, another state, with opposed spins and no net moment, has a gap that is 0.07 eV wider."]}, "run_times": {"this_property": ["Our DFT code, r²SCAN single point with density of states (16 atoms, 256 k-points, 1,372-point k-mesh for the density of states, spin-polarised): 48 s on 16 vCPUs (Intel Xeon)."]}}